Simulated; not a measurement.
{"formula": "Sn3SbTe4", "space_group": "I4/mmm", "property": "plasma frequency and Fermi velocity", "method": {"name": "r²SCAN+rVV10", "program": "The DFT code and BoltzTraP2 26.3.1", "known_error": "In our tests on 28 metals, its plasma frequencies missed the measured ones by 13% in the median and were mostly too high, most of all in the magnets Fe and FeSn, at 1.7 and 2.6 times the measured."}, "notes": ["BoltzTraP2 interpolated the bands from 528 irreducible k-points. The sums over the Fermi surface are at 300 K, without spin–orbit coupling. The plasma frequency is Drude's, unscreened. All electrons are taken to have one mean free path λ, which isn't calculated. Correlations that make electrons heavier are left out."], "structure": {"cell": {"a": 6.331, "c": 12.552}, "sites": [["Sn", "2a", 0, 0, 0], ["Sn", "4d", 0, 0.5, 0.25], ["Sb", "2b", 0, 0, 0.5], ["Te", "4c", 0, 0.5, 0], ["Te", "4e", 0, 0, 0.2517]], "relaxed_in": "r²SCAN+rVV10", "starting_structure": "a calculated one from the Alexandria database"}, "values": {"plasma_frequency_eV": 3.96, "rms_fermi_velocity_1e5_m_per_s": 7.57, "resistivity_times_mean_free_path_1e-16_ohm_m2": 26.5, "lowest_plasma_frequency_eV": 3.26, "highest_plasma_frequency_eV": 4.27, "resistivity_times_mean_free_path_along_best_axis_1e-16_ohm_m2": 24.5, "resistivity_times_mean_free_path_along_worst_axis_1e-16_ohm_m2": 31.5}, "ground_state": {"method": "r²SCAN+rVV10", "program": "dft", "energy_above_hull_meV_per_atom": 56, "magnetic_order": "none"}, "notes_on_the_results": {"notes": ["The plasma frequency is 4.27 eV in the ab plane and 3.26 along c, with a root mean square of 3.96. On their own k-mesh, these sums have 0.33 states per eV and atom at the Fermi level.", "The resistivity times λ is 24.5 × 10⁻¹⁶ Ω m² in the ab plane and 31.5 along c, with a harmonic mean of 26.5."]}, "run_times": {"this_property": ["r²SCAN+rVV10 single point with band energies (8 atoms, 200 k-points, bands at 38 k-points): 18 s on 4 vCPUs (AMD EPYC).", "r²SCAN+rVV10 single point with band energies, 6 runs (8 atoms, 200 k-points): from 10 s (bands at 89 k-points) to 19 s (bands at 528 k-points) on 16 vCPUs (AMD EPYC), summing to 89 s.", "BoltzTraP2, band interpolation and Boltzmann transport, 4 runs (8 atoms): from 6 s (7 bands, 38 irreducible k-points) to 12 s (7 bands, 210 irreducible k-points) on 4 vCPUs (AMD EPYC), summing to 38 s.", "Together these used 27 vCPU-minutes."]}}